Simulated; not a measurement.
{"formula": "Ca2SbF", "space_group": "Cmce", "property": "surface energy and band edges", "of": {"face": "(0 1 0)", "termination": "F, with Ca at 0.78 Å beneath it as cut"}, "method": {"name": "r²SCAN+rVV10 on a slab, with HSE06 for the band edges that are marked so", "program": "dft", "known_error": "In our tests on ten faces, ionisation energies were on average 0.4 eV off in HSE06 and 0.8 in r²SCAN, and up to 1.1 and 1.7 too low (MgO), and seven faces' affinities 0.3 and 0.4 eV off on average, and up to 0.9 and 1.2; the surface energy is untested."}, "notes": ["The cut breaks 6.8 Ca–F (2.32 Å) bonds per nm², for the two new faces together.", "The slab is bare and stoichiometric. A learned potential (PET-OMat) chose its cut and starting positions, from which r²SCAN+rVV10 relaxed it, with its middle held. A reconstruction may have been missed.", "The values leave out spin–orbit coupling.", "The remaining notes are on the crystal's structure and ground state.", "The gap in r²SCAN+rVV10 is typically 20 to 30% too narrow, by our tests."], "values": {"surface_energy_J_per_m2": 0.33, "ionisation_energy_eV": 3.06, "electron_affinity_eV": 1.84, "ionisation_energy_hse06_eV": 3.14, "electron_affinity_hse06_eV": 1.53, "gap_at_face_eV": 1.21, "tensile_surface_stress_averaged_over_directions_N_per_m": 0.0, "outer_atoms_move_out_from_slab_middle_A": {"F": -0.16}}, "structure": {"cell": {"a": 6.708, "b": 13.406, "c": 8.82}, "sites": [["Ca", "8e", 0.25, 0.1541, 0.25], ["Ca", "8f", 0, 0.1148, 0.6081], ["Sb", "8f", 0, 0.1668, 0.9416], ["F", "8f", 0, 0.0569, 0.3593]], "relaxed_in": "r²SCAN+rVV10", "starting_structure": "a calculated one from the Alexandria database", "slab": {"atoms": 48, "thickness_A": 20.1, "surface_cell": {"a": 6.71, "b": 8.82, "gamma": 90.0}}}, "ground_state": {"method": "r²SCAN+rVV10", "program": "dft", "energy_above_hull_meV_per_atom": 83, "magnetic_order": "none"}, "run_times": {"this_property": ["The learned potential PET-OMat, first guess at the structure, which DFT may not use (16 atoms): 9 s on 4 vCPUs (AMD EPYC).", "The learned potential PET-OMat, screening and relaxations of candidate slabs, 3 runs (at most 128 atoms): from 44 s (1 face) to 4.7 min (14 faces) on 16 vCPUs, summing to 6.8 min.", "r²SCAN+rVV10 relaxation in a fixed cell, 10 runs (cell with vacuum): from 14 s (32 atoms, 6 k-points, 5 steps) to 39 s (48 atoms, 6 k-points, 5 steps) on 16 vCPUs (AMD EPYC), summing to 4.2 min.", "r²SCAN+rVV10 single point, 14 runs: from 7 s (16 atoms, 100 k-points) to 52 s (32 atoms, 9 k-points, cell with vacuum) on 16 vCPUs, summing to 4.5 min.", "r²SCAN+rVV10 single point, 5 runs: from 11 s (16 atoms, 45 k-points) to 64 s (16 atoms, 80 k-points) on 4 vCPUs, summing to 3.5 min.", "r²SCAN+rVV10 single point with band energies, 5 runs (48 atoms, cell with vacuum): from 34 s (25 k-points, bands at 13 k-points) to 62 s (20 k-points, bands at 20 k-points) on 16 vCPUs (AMD EPYC), summing to 3.8 min.", "r²SCAN+rVV10 single point with band energies, 2 runs (16 atoms, bands at 1 k-point): 6 s (3×3×3 k-mesh) and 8 s (45 k-points) on 4 vCPUs (AMD EPYC).", "HSE06 single point with band energies (16 atoms, 45 k-points, bands at 2 k-points): 18 s on 16 vCPUs (AMD EPYC).", "HSE06 single point, 5 runs (32 atoms, cell with vacuum): from 31 s to 1.7 min (both of those: 4 k-points) on 16 vCPUs, summing to 4.5 min.", "Together these used 6.7 vCPU-hours.", "These runs were for 5 cuts of its faces together."]}}